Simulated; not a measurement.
{"formula": "BaYbCo4O7", "space_group": "Pna2_1", "property": "electric field gradients and quadrupole couplings", "method": {"name": "r²SCAN+U (U = 2.3 eV on Co)", "program": "dft", "known_error": "In our tests on 74 crystals, none a known magnet or with a U, 83 quadrupole couplings lay typically 10% from the measured ones, but small ones can be far off, and in four salts with nearly degenerate d orbitals Fe's Mössbauer splittings were mostly 1.6 to 3 times too large."}, "notes": ["The gradients are for atoms at rest. Vzz is the tensor's principal value of largest size. A coupling is the size of eQVzz/h, for the isotope's tabulated quadrupole moment Q (Stone, IAEA, INDC(NDS)-0833, 2021). A site's number counts its element's sites in the structure's order.", "Spin–orbit coupling is left out, which can move the gradients at and beside Yb. In our tests it moved some heavy elements' by next to nothing, and Bi's in Bi₂Se₃ by over half.", "The gradients are those of the magnetic state, whose order, uneven filling of the orbitals or slight distortion can give a site a gradient or an asymmetry that the structure's symmetry forbids. Where it makes a site's atoms differ, the largest is given. An NQR line leaves out the hyperfine field of that order, which would split it.", "The remaining notes are on the crystal's structure and ground state.", "r²SCAN binds trivalent Yb too weakly, by about 0.6 eV for each Yb atom beyond its usual error, and divalent YbCl₂ by 0.4, in our tests against measurement. It also puts Yb's filled 4f levels too high, which narrows the gap of a compound of divalent Yb or closes it.", "Beside the open 4f shell of trivalent Ce, Eu or Yb, the gap in r²SCAN+U usually opens at the 4f levels, and was 4 to 8 times too narrow in our tests on five oxides.", "r²SCAN+U can choose the wrong magnetic order, or give one to a crystal that really has none."], "caution": "Some of these results are doubtful; see the notes after them.", "structure": {"cell": {"a": 10.911, "b": 6.316, "c": 10.131}, "sites": [["Ba", "4a", 0.157, -0.0041, 0], ["Yb", "4a", 0.1681, 0.003, 0.3715], ["Co", "4a", 0.0003, 0.5018, 0.9406], ["Co", "4a", 0.0836, 0.7502, 0.6828], ["Co", "4a", 0.0882, 0.2424, 0.6925], ["Co", "4a", 0.1741, 0.4979, 0.1887], ["O", "4a", -0.0025, 0.497, 0.7547], ["O", "4a", 0.0029, 1.005, 0.2498], ["O", "4a", 0.058, 0.7608, 0.492], ["O", "4a", 0.0893, 0.2654, 0.4993], ["O", "4a", 0.1611, 0.5557, -0.0021], ["O", "4a", 0.2436, 0.2234, 0.784], ["O", "4a", 0.2442, 0.2195, 0.2209]], "relaxed_in": "r²SCAN+U (U = 2.3 eV on Co)", "starting_structure": "a measured one from the Crystallography Open Database"}, "values": {"sites": {"Ba": {"Vzz_1e21_V_per_m2": 3.0, "asymmetry": 0.41, "isotope": "137Ba", "quadrupole_coupling_size_MHz": 17.1, "highest_NQR_line_MHz": 8.8}, "Yb": {"Vzz_1e21_V_per_m2": null}, "Co1": {"Vzz_1e21_V_per_m2": 16.7, "asymmetry": 0.08, "Vzz_axis": "at 48° to its shortest bond (to O)", "isotope": "59Co", "quadrupole_coupling_size_MHz": 170, "highest_NQR_line_MHz": 36.4}, "Co2": {"Vzz_1e21_V_per_m2": 2.76, "asymmetry": 0.32, "Vzz_axis": "at 53° to its shortest bond (to O)", "isotope": "59Co", "quadrupole_coupling_size_MHz": 28.1, "highest_NQR_line_MHz": 5.95}, "Co3": {"Vzz_1e21_V_per_m2": -2.35, "asymmetry": 0.27, "Vzz_axis": "at 67° to its shortest bond (to O)", "isotope": "59Co", "quadrupole_coupling_size_MHz": 23.9, "highest_NQR_line_MHz": 5.08}, "Co4": {"Vzz_1e21_V_per_m2": -1.95, "asymmetry": 0.2, "Vzz_axis": "at 68° to its shortest bond (to O)", "isotope": "59Co", "quadrupole_coupling_size_MHz": 19.8, "highest_NQR_line_MHz": 4.23}, "O1": {"Vzz_1e21_V_per_m2": 1.54, "asymmetry": 0.98, "isotope": "17O", "quadrupole_coupling_size_MHz": 0.954, "highest_NQR_line_MHz": 0.253}, "O2": {"Vzz_1e21_V_per_m2": -2.29, "asymmetry": 0.83, "isotope": "17O", "quadrupole_coupling_size_MHz": 1.42, "highest_NQR_line_MHz": 0.385}, "O3": {"Vzz_1e21_V_per_m2": -3.91, "asymmetry": 0.75, "isotope": "17O", "quadrupole_coupling_size_MHz": 2.42, "highest_NQR_line_MHz": 0.668}, "O4": {"Vzz_1e21_V_per_m2": 2.89, "asymmetry": 0.59, "isotope": "17O", "quadrupole_coupling_size_MHz": 1.79, "highest_NQR_line_MHz": 0.507}, "O5": {"Vzz_1e21_V_per_m2": 3.14, "asymmetry": 0.38, "isotope": "17O", "quadrupole_coupling_size_MHz": 1.94, "highest_NQR_line_MHz": 0.567}, "O6": {"Vzz_1e21_V_per_m2": -2.85, "asymmetry": 0.5, "isotope": "17O", "quadrupole_coupling_size_MHz": 1.76, "highest_NQR_line_MHz": 0.506}, "O7": {"Vzz_1e21_V_per_m2": -2.49, "asymmetry": 0.79, "isotope": "17O", "quadrupole_coupling_size_MHz": 1.54, "highest_NQR_line_MHz": 0.422}}}, "ground_state": {"method": "r²SCAN+U", "program": "dft", "energy_above_hull_meV_per_atom": 1, "magnetic_order": "antiferromagnetic"}, "notes_on_the_results": {"notes": ["In 10²¹ V/m², Vzz comes out as +3.96 (asymmetry 0.27) at Yb. That isn't given as a value, since the f shell may be partly filled, and this calculation can't be relied on for which of its orbitals are filled.", "By Löwdin's projections, Co1's d orbitals hold 7.00 electrons, and dxy + dx²−y² − (dxz + dyz)/2 − dz² is +0.63, with z along the axis of Vzz; Co2's d orbitals hold 7.27 electrons, and dxy + dx²−y² − (dxz + dyz)/2 − dz² is +0.04, with z along the axis of Vzz; Co3's d orbitals hold 7.27 electrons, and dxy + dx²−y² − (dxz + dyz)/2 − dz² is −0.10, with z along the axis of Vzz. These counts move charge from anions to cations, so they compare only between sites with like neighbours, and to about 0.03 electron. A positive imbalance makes Vzz more positive, but uneven p orbitals, which aren't counted, often outweigh it.", "Where the asymmetry is near 1, Vzz's sign and axis say little.", "The remaining notes are on the crystal's structure and ground state.", "The electrons with a U may settle in several states, and the search for others didn't end, so a lower one may have been missed.", "A further run with spin–orbit coupling ended with markedly other moments than the ground state's, which may or may not be the coupling's doing."]}, "run_times": {"this_property": ["r²SCAN+U single point with electric field gradients (52 atoms, 60 k-points, spin-polarised): 22 min on 16 vCPUs (AMD EPYC).", "r²SCAN+U single point (52 atoms, 60 k-points, spin-polarised): 26 min on 16 vCPUs (Intel Xeon).", "Together these used 13 vCPU-hours."]}}